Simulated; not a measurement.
{"formula": "LaAg2F6", "space_group": "C2/m", "property": "lattice thermal conductivity", "of": {"temperature_K": 300}, "method": {"name": "harmonic phonons by finite displacements in r²SCAN", "program": "Our DFT code for the forces and phonopy 4.13 for the interpolation, with our own scripts for the force constants and sums", "known_error": "In our tests of r²SCAN, 11 of 136 crystals with a measured structure had an imaginary mode, and in 7 crystals whose lowest mode was at 20i to 73i cm⁻¹, VASP's lay within 9 cm⁻¹ of it."}, "notes": ["The electrons are smeared by 0.15 eV, which weakens any anomaly that comes from the Fermi surface.", "The k-points can move a metal's low modes far: in our tests a denser mesh raised one by half in one metal, and made a large imaginary one real in another.", "The spectrum is that of this magnetic state, and weak moments that the real metal lacks could hide an instability.", "Wavevectors q are in the reciprocal axes of the conventional cell.", "The remaining notes are on the crystal's structure and ground state.", "Without a U, r²SCAN can turn an insulating oxide or halide with moments into a metal.", "r²SCAN can give a metal moments that are too large, or that the real one lacks, and can choose the wrong order."], "caution": "The crystal's structure or ground state is in some doubt; see the notes after the results.", "structure": {"cell": {"a": 11.763, "b": 4.274, "c": 7.569, "beta": 124.77}, "sites": [["Ag", "4i", 0.1852, 0, 0.6304], ["La", "2a", 0, 0, 0], ["F", "4i", 0.005, 0, 0.6961], ["F", "4i", 0.2439, 0, 0.3269], ["F", "4i", 0.3772, 0, 0.955]], "relaxed_in": "r²SCAN", "starting_structure": "a calculated one from the Alexandria database"}, "values": {"conductivity_W_per_m_K": null}, "ground_state": {"method": "r²SCAN", "program": "our DFT code", "energy_above_hull_meV_per_atom": 107, "magnetic_order": "ferromagnetic", "kind_of_order_is_decided_in_this_method": false}, "notes_on_the_results": {"notes": ["No conductivity was calculated, since the Boltzmann equation needs every phonon to be real.", "There are imaginary modes at 3 of the 6 wavevectors that were calculated. The lowest calculated mode is 19i cm⁻¹ at q = (1/2, 1/2, 0). It has 59% of its kinetic energy on Ag, 25% on F and 16% on La, and moves the atoms mostly along a. F moves furthest. So in r²SCAN the crystal would distort at 0 K, but that functional can invent such a mode in a magnetic metal. In our test it gave a stable ferromagnet (hcp Co) a mode of about 250i cm⁻¹ in two codes, where PBEsol has a real one at 266 cm⁻¹.", "The remaining notes are on the crystal's structure and ground state.", "Started from a learned potential's guess instead, DFT relaxes the crystal into another form, with space group C2/m and 17.34 Å³ per atom, which is 11 meV per atom lower, and which the energy above the hull doesn't count.", "The magnetic order is undecided, since the lowest states are too close to rank with confidence."]}, "run_times": {"this_property": ["Our DFT code, r²SCAN single point, 127 runs (spin-polarised): from 26 s (9 atoms, 480 k-points) to 7.6 min (18 atoms, 480 k-points) on 16 vCPUs, summing to 4.9 h.", "phonopy, phonon spectrum and thermal properties from given force constants (9 atoms): 2 s on 4 vCPUs (AMD EPYC).", "phonopy, phonon density of states from given force constants (9 atoms): 1 s on 4 vCPUs (AMD EPYC).", "Together these used 79 vCPU-hours."]}}